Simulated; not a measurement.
{"formula": "C13H5Cl4N2S", "space_group": "P-1", "property": "magnetic ground state among collinear orders", "method": {"name": "r²SCAN+rVV10", "program": "dft", "known_error": "On insulators without a U in our tests, it told rightly whether a magnet has a net moment or is an antiferromagnet in 124 of 135, missed measured ordered moments by 0.4 μB on average, and gave an order to 9 of 22 that really have none. Its competing phases and elements may have used any of our builds. Put on one zero, their energies agreed within 0.13 meV per atom in nine of ten, but about one magnetic run in fifty ended in another state."}, "notes": ["The moments are spins alone, and a site's is that within a sphere whose radius is about 0.4 of its atom's shortest bond.", "A label such as C2 counts that element's sites, in the structure's order."], "caution": "Some of these results are doubtful; see the notes after them.", "structure": {"cell": {"a": 6.617, "b": 8.252, "c": 13.248, "alpha": 71.61, "beta": 84.69, "gamma": 69.69}, "sites": [["C", "2i", 0.1581, 0.3635, 0.1649], ["C", "2i", 0.1745, 0.0931, 0.6655], ["C", "2i", 0.1781, 0.2682, 0.2727], ["C", "2i", 0.1885, 0.0127, 0.7753], ["C", "2i", 0.2128, 0.2717, 0.0892], ["C", "2i", 0.2364, 0.9859, 0.5953], ["C", "2i", 0.2538, 0.0788, 0.3056], ["C", "2i", 0.2646, 0.8229, 0.8198], ["C", "2i", 0.2768, 0.9752, 0.42], ["C", "2i", 0.2879, 0.0829, 0.1216], ["C", "2i", 0.3117, 0.7951, 0.6425], ["C", "2i", 0.3082, 0.9871, 0.229], ["C", "2i", 0.3251, 0.7158, 0.7521], ["H", "2i", 0.1002, 0.5102, 0.1403], ["H", "2i", 0.1365, 0.3388, 0.3321], ["H", "2i", 0.1986, 0.3476, 0.0052], ["H", "2i", 0.3297, 0.0103, 0.063], ["H", "2i", 0.3657, 0.8402, 0.2553], ["N", "2i", 0.22, 0.0703, 0.489], ["N", "2i", 0.3537, 0.7953, 0.4406], ["S", "2i", 0.3898, 0.6582, 0.5603], ["Cl", "2i", 0.082, 0.3241, 0.6125], ["Cl", "2i", 0.1111, 0.1441, 0.8586], ["Cl", "2i", 0.2847, 0.7246, 0.9544], ["Cl", "2i", 0.4176, 0.4827, 0.8014]], "relaxed_in": "r²SCAN+rVV10", "starting_structure": "a measured one from the Crystallography Open Database"}, "values": {"magnetic_order": "antiferromagnetic", "kind_of_order_is_decided_in_this_method": true, "net_moment_μB_per_formula_unit": 0.0, "site_moments_μB": {"C2": [0.02, -0.02], "C4": [0.01, -0.01], "C7": [0.01, -0.01], "C8": [0.03, -0.03], "C9": [0.03, -0.03], "C11": [0.02, -0.02], "N1": [0.12, -0.12], "N2": [0.14, -0.14], "S": [0.08, -0.08], "Cl3": [0.01, -0.01]}, "list_of_orders": [{"order": "the ground state's order (spins opposed in all of the S–S pairs at 3.33 Å, all of the N1–N1 pairs at 3.45 Å, all at 3.48 Å and all of the S–S pairs at 11.20 Å)", "energy_meV_per_magnetic_atom": -2.4}, {"order": "spins opposed in all of the S–S pairs at 3.33 Å, all of the N1–N1 pairs at 3.45 Å, all at 3.48 Å and none of the S–S pairs at 11.20 Å", "energy_meV_per_magnetic_atom": -2.4}, {"order": "spins opposed in none of the S–S pairs at 3.33 Å, all of the N1–N1 pairs at 3.45 Å, all at 3.48 Å and none of the S–S pairs at 11.20 Å", "energy_meV_per_magnetic_atom": -2.3}, {"order": "parallel spins", "energy_meV_per_magnetic_atom": 0}]}, "ground_state": {"method": "r²SCAN+rVV10", "program": "dft", "energy_above_hull_meV_per_atom": 307}, "notes_on_the_results": {"notes": ["By their coarse meshes of k-points, the list's energies can be several meV off.", "Spins are parallel out to 3.04 Å, and opposed in all of the S–S pairs at 3.32 Å and in all of the N1–N1 pairs at 3.45 Å. Each spin is spread over several atoms or lies between them. The spin density's absolute value adds up to 1.34 μB per formula unit, and the moments within atomic spheres, without their signs, to 0.49. The state that counts as parallel spins has a net moment of 1.00 μB per formula unit, though part of that state's own spin density is opposed, so that its absolute value adds up to 1.33.", "This is the lowest state found from 26 collinear starts. The list's distances and energies, per N or S atom, are from rougher runs with fewer k-points, on the structure relaxed from parallel spins. With the two compared states relaxed and with the full k-points, this state lies 2.6 meV per N or S atom below parallel spins. Most of the moment lies outside the spheres of the atoms that count as magnetic, so these energies aren't couplings between those atoms' spins. The list leaves out the starts that lost their opposed spins, or that were compared only on other k-points, and some higher states.", "Where a spin is spread over several atoms, as here, the gap in r²SCAN+rVV10 was typically about half of HSE06's in our tests."]}}